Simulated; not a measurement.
{"formula": "K2Cd2Si2O7", "space_group": "P-31m", "property": "relaxed structure and formation energy", "method": {"name": "r²SCAN", "program": "dft", "known_error": "On oxides and halides in our tests, it missed measured formation enthalpies by 0.07 eV per atom and volumes by 1% on average. Its competing phases and elements may have used any of our builds. Put on one zero, their energies agreed within 0.13 meV per atom in nine of ten, but about one magnetic run in fifty ended in another state."}, "notes": ["A learned potential took the relaxation's first steps, and DFT finished it. No distortion of lower symmetry was looked for, except any that an order of spins or orbitals brings, so the crystal may be unstable against one.", "The hull is built from a list of measured and predicted phases of these elements, in the same method. Most of those were relaxed by a learned potential and then loosely by DFT, which in a few left the potential's cell as it was.", "A label such as O1 counts that element's sites, in the structure's order.", "The formation energy is relative to bcc K, hcp Cd, diamond Si and O₂ molecules.", "Our list of phases has no other structure of this formula, so none was compared.", "The gap in r²SCAN is typically 20 to 30% too narrow, by our tests."], "values": {"formation_energy_eV_per_atom": -2.296, "energy_above_hull_meV_per_atom": 0, "cohesive_energy_eV_per_atom": 4.84, "band_gap_eV": 3.35, "gap_is_direct": false, "least_direct_gap_eV": 3.7, "density_g_per_cm3": 4.62, "volume_Å3_per_atom": 13.03, "magnetic_order": "none", "dimensions_of_bonding": 3, "is_polar": false, "nearest_neighbours_Å": {"Si–O": 1.63, "Cd–O": 2.33, "K–O": 2.8}, "neighbours": {"K": "9 O (6 at 2.80 and 3 at 3.09 Å) and 3 K at 3.09 Å", "Cd": "6 O at 2.33 Å and 3 Cd at 3.09 Å [CdO₆ octahedron, angles 85 to 97°]", "Si": "4 O (3 at 1.63 and 1 at 1.67 Å) [SiO₄ tetrahedron, angles 104 to 114°]", "O1": "2 Si at 1.67 Å (180° apart) and 6 K at 3.09 Å", "O2": "1 Si at 1.63 Å, 2 Cd at 2.33 Å and 2 K at 2.80 Å"}, "shortest_distances_of_other_pairs_Å": {"Si–Si": 3.35, "K–Cd": 3.42, "K–Si": 3.51, "Cd–Si": 3.55}, "lowest_mixture_of_other_formulas": [{"formula": "K2Cd2Si3O9", "space_group": "Pc", "share_of_atoms": 0.615, "formation_energy_eV_per_atom": -2.462, "structure_is_by_analogy": true}, {"formula": "K2CdSiO4", "space_group": "Pca2_1", "share_of_atoms": 0.308, "formation_energy_eV_per_atom": -2.216, "structure_is_from": "the Materials Project"}, {"formula": "CdO", "space_group": "Fm-3m", "share_of_atoms": 0.077, "formation_energy_eV_per_atom": -1.257, "structure_is_from": "the Materials Project"}], "energy_above_that_mixture_meV_per_atom": -2}, "structure": {"cell": {"a": 5.344, "c": 6.849}, "sites": [["K", "2c", "1/3", "2/3", 0], ["Cd", "2d", "1/3", "2/3", 0.5], ["Si", "2e", 0, 0, 0.2443], ["O", "1a", 0, 0, 0], ["O", "6k", 0.2959, 0, 0.3019]], "relaxed_in": "r²SCAN", "before_relaxation": {"source": "a calculated one, made by putting other elements into a structure from the Materials Project or the Crystallography Open Database and relaxing it with the learned potential PET-OMat", "space_group": "P-31m", "cell": {"a": 5.429, "c": 6.92}, "sites": [["K", "2c", "1/3", "2/3", 0], ["Cd", "2d", "1/3", "2/3", 0.5], ["Si", "2e", 0, 0, 0.244], ["O", "1a", 0, 0, 0], ["O", "6k", 0.2948, 0, 0.3009]]}}, "notes_on_the_results": {"notes": ["Through its 6 O, Cd shares edges with 3 Cd, and corners with 6 Si. Through its 4 O, Si shares corners with 6 Cd and 1 Si (Si–O–Si 180°). That count leaves out K.", "The relaxed crystal is itself among the listed phases, one built by analogy with a form of K₂Mg₂Si₂O₇.", "No moments survive from a start with parallel spins.", "The band gap is indirect, from a point near k = (0.65, −0.33, 0.49) to Γ. The least direct gap lies at Γ. Here k is in the reciprocal axes of the conventional cell."]}, "run_times": {"relaxation_and_ground_state": ["The learned potential PET-MAD, first guess at the structure, which DFT may not use (13 atoms): 11 s on 4 vCPUs (AMD EPYC).", "r²SCAN single point, 2 runs (13 atoms): 10 s (81 k-points, spin-polarised) and 11 s (294 k-points) on 4 vCPUs (AMD EPYC).", "r²SCAN relaxation (13 atoms, 81 k-points, 5 steps): 10 s on 4 vCPUs (AMD EPYC).", "r²SCAN single point with band energies, 3 runs (13 atoms, 81 k-points): from 8 s (bands at 15 k-points) to 13 s (bands at 51 k-points) on 4 vCPUs (AMD EPYC), summing to 29 s.", "Together these used 4.7 vCPU-minutes."]}}